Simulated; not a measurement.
{"formula": "Mg3Ag3Au2", "space_group": "Pmmm", "property": "orbital make-up of the electronic states", "method": {"name": "r²SCAN, with Löwdin's projections of the states", "program": "our DFT code", "known_error": "In our tests on 61 crystals, our DFT code and VASP agreed within 0.05 eV on a centre and 1 point on a share nine times in ten, but another choice of orbitals often changes a share by 10 to 60% of itself, and typically moves a centre by 0.1 eV, or by 0.3 for an early metal's d and 0.7 for a metal's p."}, "notes": ["Our DFT code projects the states on free atoms' orbitals, made orthogonal by Löwdin's method, and our own script averages over energy, so counts and shares are approximate.", "A shell's centre is the mean energy of the middle 80% of its filled states, over all its element's atoms, and its marks are the means around their 10% and 90% points. Its count includes its share of the bonds, so a formally empty shell has one too.", "Energies are from the Fermi level, and states are counted down to −12 eV. A shell may have gaps between its marks, so its centre is a mean and needn't be a level. Weight in a distant band can pull a mark far out, and the centre too.", "Densities of states are of both spins, and are converged to about 5%, except beside narrow peaks and in dips. Those at the Fermi level are averaged over about 0.1 eV, so beside a steep edge they take in its tail.", "These states are calculated without spin–orbit coupling, which would split Au 5d."], "caution": "Some of these results are doubtful; see the notes after them.", "structure": {"cell": {"a": 4.488, "b": 4.537, "c": 6.897}, "sites": [["Mg", "1a", 0, 0, 0], ["Mg", "1c", 0, 0, 0.5], ["Mg", "1f", 0.5, 0.5, 0], ["Ag", "1h", 0.5, 0.5, 0.5], ["Ag", "2r", 0, 0.5, 0.247], ["Au", "2s", 0.5, 0, 0.2425]], "relaxed_in": "r²SCAN", "starting_structure": "a calculated one from the Alexandria database"}, "values": {"filled_shells": {"Ag 4d": {"electrons_per_atom": 9.9, "centre_eV": -5.15, "lower_mark_eV": -6.2, "upper_mark_eV": -3.8}, "Au 5d": {"electrons_per_atom": 9.8, "centre_eV": -4.89, "lower_mark_eV": -6.1, "upper_mark_eV": -3.7}}, "states_at_the_fermi_level_per_eV_per_atom": 0.27, "mean_states_per_eV_per_atom_in_ranges_from_the_fermi_level": {"−1.5 to 0 eV": 0.28, "−0.3 to 0 eV": 0.28, "0 to 0.3 eV": 0.26, "0 to 1.5 eV": 0.26}, "shares_at_the_fermi_level_percent": {"Ag 4d": 4, "Au 5d": 4, "the rest": 91}, "states_at_the_fermi_level_per_eV_per_atom_of_its_element": {"Ag 4d": 0.032, "Au 5d": 0.047}}, "ground_state": {"method": "r²SCAN", "program": "our DFT code", "energy_above_hull_meV_per_atom": 43, "magnetic_order": "none"}, "notes_on_the_results": {"notes": ["Within 1.5 eV of the Fermi level the density of states, per eV and atom and averaged over about 0.1 eV, is highest (0.30) at −0.55 eV. Within 1.5 eV of the Fermi level it is lowest (0.23) at the upper end of that range.", "The rest of the states lies in shells that aren't named, such as most elements' outer s, or in no orbital, as between the atoms. At the Fermi level it is so large that the named shells are a poor description. Most metals' empty p shells aren't projected on, so their neighbours' counts and shares take in part of that weight."]}, "run_times": {"this_property": ["Our DFT code, r²SCAN single point with density of states (8 atoms, 320 k-points, 2,250-point k-mesh for the density of states): 22 s on 16 vCPUs (AMD EPYC)."]}}